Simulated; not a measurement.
{"formula": "BaSb2O6", "space_group": "P-31m", "property": "elastic stiffness", "method": {"name": "r²SCAN, from the stresses under strains of about 1% with the atoms relaxed, at 0 K", "program": "dft", "known_error": "In our tests of r²SCAN on semiconductors and insulators without moments, the bulk modulus was typically 6% from the measured one (167 crystals), and the shear modulus 4%, mostly too high (57)."}, "notes": ["The constants are the independent ones, in Voigt's notation, with x along a and y in the plane of a and b.", "The first three moduli are a polycrystal's, as Hill's means of Reuss's and Voigt's bounds, and they give the sound speeds and the Debye temperature. The hydrostatic bulk modulus is a single crystal's, in the limit of zero pressure. The minimum conductivity is Cahill's estimate of what vibrations alone would carry in the same solid fully disordered, at high temperature, and isn't the crystal's.", "An elastically stable crystal can still have unstable vibrations.", "The values leave out spin–orbit coupling.", "The remaining notes are on the crystal's structure and ground state.", "The gap in r²SCAN is typically 20 to 30% too narrow, by our tests."], "caution": "The crystal's structure or ground state is in some doubt; see the notes after the results.", "structure": {"cell": {"a": 5.323, "c": 5.807}, "sites": [["Ba", "1a", 0, 0, 0], ["Sb", "2d", "1/3", "2/3", 0.5], ["O", "6k", 0.3851, 0, 0.6928]], "relaxed_in": "r²SCAN", "starting_structure": "a measured one from the Crystallography Open Database"}, "values": {"bulk_modulus_GPa": 96.5, "shear_modulus_GPa": 43.6, "young_modulus_GPa": 114, "poisson_ratio": 0.3, "elastically_stable": true, "elastic_constants_GPa": {"C11": 215, "C12": 101, "C13": 50.9, "C33": 108, "C44": 35.1, "C15": -15.7}, "density_g_per_cm3": 5.56, "hydrostatic_bulk_modulus_GPa": 88.1, "bulk_modulus_bounds_GPa": [88.1, 105], "shear_modulus_bounds_GPa": [39.5, 47.8], "universal_anisotropy_index": 1.2, "bulk_over_shear_modulus": 2.21, "young_moduli_along_x_y_z_GPa": [146, 146, 91.4], "linear_compressibilities_along_x_y_z_per_TPa": [1.97, 1.97, 7.42], "longitudinal_sound_speed_km_per_s": 5.28, "transverse_sound_speed_km_per_s": 2.8, "mean_sound_speed_km_per_s": 3.13, "debye_temperature_K": 371, "minimum_lattice_thermal_conductivity_W_per_m_K": 0.96}, "ground_state": {"method": "r²SCAN", "program": "dft", "energy_above_hull_meV_per_atom": 0, "magnetic_order": "none"}, "notes_on_the_results": {"notes": ["The remaining notes are on the crystal's structure and ground state.", "Learned potentials relaxed some other structures of this formula and put them higher, and DFT didn't calculate them, so one may still be lower."]}, "run_times": {"this_property": ["r²SCAN relaxation in a fixed cell for the elastic constants, 4 runs (9 atoms, 150 k-points): from 14 s (5 steps) to 21 s (6 steps) on 16 vCPUs, summing to 71 s.", "r²SCAN relaxation in a fixed cell for the elastic constants (9 atoms, 150 k-points, 1 step): 12 s on 4 vCPUs (Intel Xeon).", "Together these used 20 vCPU-minutes."]}}